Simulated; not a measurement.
{"formula": "PbWO4", "space_group": "I4_1/a", "property": "the electronic and static permittivities, Born charges and optical vibrations at Γ", "method": {"name": "the dielectric response, starting from the crystal as relaxed in r²SCAN+rVV10", "program": "our DFT code", "run_in": "r²SCAN+rVV10", "as_run": ["Our DFT code calculated the response to a field by perturbation theory in r²SCAN, and the vibrations at Γ from displacements in r²SCAN+rVV10, for the relaxed crystal."], "by_quantity": ["birefringence: r²SCAN, of the electrons alone, at long wavelengths; in size", "electronic permittivity: r²SCAN", "refractive index: r²SCAN, of the electrons alone, at long wavelengths"], "in_general": "Perturbation theory gives the electronic permittivity and, except in most magnets, the Born charges. Where it can't take the ground state's functional, another stands in. Harmonic vibrations give the ions' part. Against measurements, r²SCAN's electronic permittivity was typically 5% off (HSE06's 2%), at worst 31% high or 66% low, and the top frequency 3%. Across 120 crystals, r²SCAN's static permittivity was typically 4% off below 20, and 21% above. Our DFT code gives the electrons' response and force constants. A repeat uses VASP. Our own scripts take slopes where runs give only forces or Berry phases, impose symmetry and sum rules, find the modes, and apply Gonze and Lee's formulas."}, "notes": ["Our DFT code calculated the response to a field by perturbation theory in r²SCAN, and the vibrations at Γ from displacements in r²SCAN+rVV10, for the relaxed crystal."], "structure": {"origin_choice": 2, "cell": {"a": 5.454, "c": 11.924}, "sites": [["Pb", "4a", 0, 0.25, 0.125], ["W", "4b", 0, 0.25, 0.625], ["O", "16f", 0.1441, 0.0185, 0.7081]], "relaxed_in": "r²SCAN+rVV10", "starting_structure": "a measured one from the Crystallography Open Database"}, "values": {"electronic_permittivity": "4.66 (in r²SCAN)", "static_permittivity": 20.6, "refractive_index": "2.158 (in r²SCAN)", "birefringence": "0.065 (in r²SCAN)", "lowest_optical_vibration_at_Γ_in_cm⁻¹": 58, "highest_vibration_at_Γ_without_the_longitudinal_shift_in_cm⁻¹": 920, "highest_vibration_at_Γ_with_the_longitudinal_shift_in_cm⁻¹": 920}, "notes_on_the_results": {"notes": ["Electronic permittivity ε∞, with the ions held: 4.75 in the plane of a and b and 4.47 along c, with a mean of 4.66. Well below the gap and above the vibrations, the mean gives a refractive index of 2.158, and the birefringence is 0.065, with the lower index for a field along c.", "Born charges in e, as means over directions: Pb +3.87, W +4.90, O −2.19 (principal values −4.02, −1.62 and −0.94).", "Static permittivity, with the ions free and the cell held: 19.9 in the plane of a and b and 21.9 along c, with a mean of 20.6. Of the 15.9 that the ions add to the mean, 7.49 comes from the vibration at 86 cm⁻¹ (kinetic energy 45% Pb, 33% W and 22% O) and 4.66 from that at 70 cm⁻¹ (54% Pb and 36% W). The polar vibrations' mean frequency, weighted by what each adds and taken over inverse squares, is 88 cm⁻¹.", "Optical vibrations at Γ, without the longitudinal shift, run from 58 to 920 cm⁻¹, and number 33. The lowest one's kinetic energy is 78% W and 15% O, and the highest one's 100% O. With the field that a long polar wave brings, the polar vibrations reach 888 cm⁻¹ at most, so the highest frequency is still the 920 of one that isn't polar."]}, "run_times": {"this_calculation": ["Our DFT code, r²SCAN+rVV10 finite-difference Γ-point phonons with their ground state (12 atoms, 75 k-points): 2.0 min on 16 vCPUs (AMD EPYC).", "Our DFT code, r²SCAN DFPT permittivity and Born charges with their ground state (12 atoms, 75 k-points, 144-point k-mesh for the field's response in a reduced basis): 5.4 min on 16 vCPUs (Intel Xeon).", "Together these used 2.0 vCPU-hours."]}}